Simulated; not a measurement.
{"material": "amorphous Mg₀.₉La₀.₁O₀.₆₄N₀.₂₇ on 4H-SiC", "family": "amorphous insulators on GaN and silicon carbide", "design": {"channel": "4H-SiC", "host": "Mg", "guest": "La", "share": 0.1, "nitrogen": 0.3}, "what": "one periodic stack of amorphous Mg₀.₉La₀.₁O₀.₆₄N₀.₂₇ and 4H-SiC(0001), with two interfaces", "formula": "La7Mg58C120H24N21O49Si120", "method": "Quenched from the melt with the learned potential PET-MAD, and partly relaxed in r²SCAN with the channel's inner planes held. The barriers use this stack's line-up, HSE06 edges for the channel, and dielectric-dependent PBE0 edges for the vibrating glass. The channel is two mirrored halves, whose backs are capped with hydrogen and face each other across a gap.", "check_against_measurements": {"summary": "Barriers for holes were compared with 18 photoemission values from three groups, mostly of simple oxides on GaN. A change of insulator within one group's values was 0.63 eV off, against 1.03 eV for predicting no change, but among the metal oxides alone it was hardly better than predicting no change. Barriers for electrons failed the same check (1.6 eV off, no better than no change), and oxynitrides, the interface's own dipole and the other properties are unchecked.", "properties": {"barrier for holes": {"bar": "missed, with an error in a change of 0.63 eV, where 0.5 was allowed and predicting no change gives 1.03", "least_change_taken_as_resolved": "0.65 eV"}}, "failed": {"barrier for electrons": "an error in a change of 1.63 eV, against a bar of 0.50 and 1.60 for predicting no change"}}, "known_limit": "Against 12 measured cases on GaN and SiC, ten of this method's conduction edges were within about 0.8 eV, as often high as low. MgO's was about 3 eV too low, and that of an oxide of Al and Ti 1.5 eV too high. So a change in the barrier for electrons between insulators was no better than predicting none.", "caveats": ["By our own rule, a cell is partly crystallised if its cations' strongest Bragg peak is over half a perfect crystal's. Glassy ones have 0.15 to 0.4 of it, and some lie between.", "The hybrid's gaps of these glasses can miss those of real films by about 2 eV either way. Silica's is 9.9 eV against a measured 8.9 (Afanas'ev and Stesmans, 2000), and MgO's barriers on GaN are 2.3 eV for holes and 0.1 for electrons, against a measured 1.2 and 2.8 (Supardan and colleagues, 2019)."], "why_null": "On GaN, this method put the conduction edge about 3 eV too low for MgO, and 1.5 eV too high for an oxide of Al and Ti, so it gives no barrier for electrons for insulators like those.", "quench_ps": 13.8, "partly_crystallised": false, "strongest_bragg_peak_of_the_cations": 0.275, "barriers_ev": {"electrons": null, "holes": 1.312}, "r2scan_gap_at_one_k_point_ev": 1.474, "largest_force_left_ev_angstrom": 0.241, "structure_from_learned_potential": {"lattice_angstrom": [[9.228, 5.328, 0.0], [-9.228, 5.328, 0.0], [0.0, 0.0, 46.5]], "sites_fractional": [["Si", 1.0, 0.5065, 0.5919], ["Si", 0.1634, 0.8362, 0.5892], ["Si", 0.9964, 0.9983, 0.5913], ["Si", 0.1644, 0.3334, 0.589], ["Si", 0.3352, 0.6721, 0.5897], ["Si", 0.3345, 0.1716, 0.5838], ["Si", 0.4949, 0.5052, 0.5902], ["Si", 0.6673, 0.8399, 0.5891], ["Si", 0.5035, 0.0063, 0.5917], ["Si", 0.6591, 0.3348, 0.5917], ["Si", 0.8285, 0.6673, 0.5898], ["Si", 0.8327, 0.1712, 0.591], ["C", 0.1664, 0.6712, 0.5761], ["C", 0.3345, 0.002, 0.5764], ["C", 0.1634, 0.1659, 0.5756], ["C", 0.3302, 0.5013, 0.5755], ["C", 0.5011, 0.8401, 0.576], ["C", 0.4985, 0.3402, 0.5753], ["C", 0.6637, 0.6696, 0.5761], ["C", 0.8343, 0.0038, 0.5759], ["C", 0.6642, 0.1703, 0.5765], ["C", 0.8301, 0.5011, 0.5769], ["C", 0.9966, 0.8337, 0.5758], ["C", 0.0001, 0.3383, 0.5763], ["Si", 0.1659, 0.6668, 0.5358], ["Si", 0.3341, 0.9998, 0.5351], ["Si", 0.1655, 0.1664, 0.5348], ["Si", 0.3326, 0.5003, 0.5354], ["Si", 0.5006, 0.8353, 0.5356], ["Si", 0.5005, 0.3351, 0.5348], ["Si", 0.6661, 0.6672, 0.5355], ["Si", 0.8336, 0.0007, 0.5357], ["Si", 0.6664, 0.1671, 0.5361], ["Si", 0.8331, 0.4998, 0.5362], ["Si", 0.9987, 0.8328, 0.5355], ["Si", 0.9999, 0.3348, 0.536], ["C", 0.1667, 0.5, 0.5218], ["C", 0.3333, 0.8333, 0.5218], ["C", 0.1667, 1.0, 0.5218], ["C", 0.3333, 0.3333, 0.5218], ["C", 0.5, 0.6667, 0.5218], ["C", 0.5, 0.1667, 0.5218], ["C", 0.6667, 0.5, 0.5218], ["C", 0.8333, 0.8333, 0.5218], ["C", 0.6667, 1.0, 0.5218], ["C", 0.8333, 0.3333, 0.5218], ["C", 0.0, 0.6667, 0.5218], ["C", 0.0, 0.1667, 0.5218], ["Si", 0.1667, 0.5, 0.481], ["Si", 0.3333, 0.8333, 0.481], ["Si", 0.1667, 1.0, 0.481], ["Si", 0.3333, 0.3333, 0.481], ["Si", 0.5, 0.6667, 0.481], ["Si", 0.5, 0.1667, 0.481], ["Si", 0.6667, 0.5, 0.481], ["Si", 0.8333, 0.8333, 0.481], ["Si", 0.6667, 1.0, 0.481], ["Si", 0.8333, 0.3333, 0.481], ["Si", 0.0, 0.6667, 0.481], ["Si", 0.0, 0.1667, 0.481], ["C", 0.1667, 0.6667, 0.4675], ["C", 0.3333, 0.0, 0.4675], ["C", 0.1667, 0.1667, 0.4675], ["C", 0.3333, 0.5, 0.4675], ["C", 0.5, 0.8333, 0.4675], ["C", 0.5, 0.3333, 0.4675], ["C", 0.6667, 0.6667, 0.4675], ["C", 0.8333, 0.0, 0.4675], ["C", 0.6667, 0.1667, 0.4675], ["C", 0.8333, 0.5, 0.4675], ["C", 0.0, 0.8333, 0.4675], ["C", 0.0, 0.3333, 0.4675], ["Si", 0.1667, 0.6667, 0.4269], ["Si", 0.3333, 0.0, 0.4269], ["Si", 0.1667, 0.1667, 0.4269], ["Si", 0.3333, 0.5, 0.4269], ["Si", 0.5, 0.8333, 0.4269], ["Si", 0.5, 0.3333, 0.4269], ["Si", 0.6667, 0.6667, 0.4269], ["Si", 0.8333, 0.0, 0.4269], ["Si", 0.6667, 0.1667, 0.4269], ["Si", 0.8333, 0.5, 0.4269], ["Si", 0.0, 0.8333, 0.4269], ["Si", 0.0, 0.3333, 0.4269], ["C", 1.0, 0.5, 0.4135], ["C", 0.1667, 0.8333, 0.4135], ["C", 0.0, 0.0, 0.4135], ["C", 0.1667, 0.3333, 0.4135], ["C", 0.3333, 0.6667, 0.4135], ["C", 0.3333, 0.1667, 0.4135], ["C", 0.5, 0.5, 0.4135], ["C", 0.6667, 0.8333, 0.4135], ["C", 0.5, 1.0, 0.4135], ["C", 0.6667, 0.3333, 0.4135], ["C", 0.8333, 0.6667, 0.4135], ["C", 0.8333, 0.1667, 0.4135], ["Si", 1.0, 0.5, 0.3727], ["Si", 0.1667, 0.8333, 0.3727], ["Si", 0.0, 0.0, 0.3727], ["Si", 0.1667, 0.3333, 0.3727], ["Si", 0.3333, 0.6667, 0.3727], ["Si", 0.3333, 0.1667, 0.3727], ["Si", 0.5, 0.5, 0.3727], ["Si", 0.6667, 0.8333, 0.3727], ["Si", 0.5, 1.0, 0.3727], ["Si", 0.6667, 0.3333, 0.3727], ["Si", 0.8333, 0.6667, 0.3727], ["Si", 0.8333, 0.1667, 0.3727], ["C", 0.1667, 0.6667, 0.3592], ["C", 0.3333, 0.0, 0.3592], ["C", 0.1667, 0.1667, 0.3592], ["C", 0.3333, 0.5, 0.3592], ["C", 0.5, 0.8333, 0.3592], ["C", 0.5, 0.3333, 0.3592], ["C", 0.6667, 0.6667, 0.3592], ["C", 0.8333, 0.0, 0.3592], ["C", 0.6667, 0.1667, 0.3592], ["C", 0.8333, 0.5, 0.3592], ["C", 0.0, 0.8333, 0.3592], ["C", 0.0, 0.3333, 0.3592], ["H", 0.1667, 0.6667, 0.3362], ["H", 0.3333, 0.0, 0.3362], ["H", 0.1667, 0.1667, 0.3362], ["H", 0.3333, 0.5, 0.3362], ["H", 0.5, 0.8333, 0.3362], ["H", 0.5, 0.3333, 0.3362], ["H", 0.6667, 0.6667, 0.3362], ["H", 0.8333, 0.0, 0.3362], ["H", 0.6667, 0.1667, 0.3362], ["H", 0.8333, 0.5, 0.3362], ["H", 0.0, 0.8333, 0.3362], ["H", 0.0, 0.3333, 0.3362], ["Si", 0.997, 0.5, 0.0005], ["Si", 0.169, 0.8344, 1.0], ["Si", 0.0038, 0.0014, 0.0002], ["Si", 0.1669, 0.3372, 0.9971], ["Si", 0.3368, 0.6697, 0.9996], ["Si", 0.3358, 0.1698, 0.0005], ["Si", 0.4979, 0.5021, 0.9994], ["Si", 0.6701, 0.8389, 0.0001], ["Si", 0.506, 0.0043, 0.0001], ["Si", 0.6657, 0.3372, 0.9988], ["Si", 0.8373, 0.6688, 0.9994], ["Si", 0.8374, 0.1706, 0.999], ["C", 0.1685, 0.6678, 0.0128], ["C", 0.3356, 0.0013, 0.0131], ["C", 0.1681, 0.1699, 0.0129], ["C", 0.3336, 0.503, 0.0129], ["C", 0.5018, 0.8352, 0.0134], ["C", 0.4994, 0.337, 0.0136], ["C", 0.6686, 0.6688, 0.0123], ["C", 0.8368, 0.0017, 0.0135], ["C", 0.6687, 0.1703, 0.0135], ["C", 0.8336, 0.5029, 0.0137], ["C", 0.0029, 0.8344, 0.0134], ["C", 0.0028, 0.337, 0.0135], ["Si", 0.167, 0.6665, 0.054], ["Si", 0.3338, 0.0005, 0.054], ["Si", 0.1667, 0.1677, 0.0537], ["Si", 0.3329, 0.5001, 0.0537], ["Si", 0.5004, 0.8336, 0.0542], ["Si", 0.4999, 0.334, 0.054], ["Si", 0.667, 0.6667, 0.0537], ["Si", 0.834, 0.0005, 0.054], ["Si", 0.6673, 0.1676, 0.0538], ["Si", 0.8331, 0.5001, 0.0541], ["Si", 0.0003, 0.8333, 0.0542], ["Si", 0.0007, 0.334, 0.0537], ["C", 0.1667, 0.5, 0.0676], ["C", 0.3333, 0.8333, 0.0676], ["C", 0.1667, 1.0, 0.0676], ["C", 0.3333, 0.3333, 0.0676], ["C", 0.5, 0.6667, 0.0676], ["C", 0.5, 0.1667, 0.0676], ["C", 0.6667, 0.5, 0.0676], ["C", 0.8333, 0.8333, 0.0676], ["C", 0.6667, 1.0, 0.0676], ["C", 0.8333, 0.3333, 0.0676], ["C", 0.0, 0.6667, 0.0676], ["C", 0.0, 0.1667, 0.0676], ["Si", 0.1667, 0.5, 0.1083], ["Si", 0.3333, 0.8333, 0.1083], ["Si", 0.1667, 1.0, 0.1083], ["Si", 0.3333, 0.3333, 0.1083], ["Si", 0.5, 0.6667, 0.1083], ["Si", 0.5, 0.1667, 0.1083], ["Si", 0.6667, 0.5, 0.1083], ["Si", 0.8333, 0.8333, 0.1083], ["Si", 0.6667, 1.0, 0.1083], ["Si", 0.8333, 0.3333, 0.1083], ["Si", 0.0, 0.6667, 0.1083], ["Si", 0.0, 0.1667, 0.1083], ["C", 0.1667, 0.6667, 0.1219], ["C", 0.3333, 0.0, 0.1219], ["C", 0.1667, 0.1667, 0.1219], ["C", 0.3333, 0.5, 0.1219], ["C", 0.5, 0.8333, 0.1219], ["C", 0.5, 0.3333, 0.1219], ["C", 0.6667, 0.6667, 0.1219], ["C", 0.8333, 0.0, 0.1219], ["C", 0.6667, 0.1667, 0.1219], ["C", 0.8333, 0.5, 0.1219], ["C", 0.0, 0.8333, 0.1219], ["C", 0.0, 0.3333, 0.1219], ["Si", 0.1667, 0.6667, 0.1625], ["Si", 0.3333, 0.0, 0.1625], ["Si", 0.1667, 0.1667, 0.1625], ["Si", 0.3333, 0.5, 0.1625], ["Si", 0.5, 0.8333, 0.1625], ["Si", 0.5, 0.3333, 0.1625], ["Si", 0.6667, 0.6667, 0.1625], ["Si", 0.8333, 0.0, 0.1625], ["Si", 0.6667, 0.1667, 0.1625], ["Si", 0.8333, 0.5, 0.1625], ["Si", 0.0, 0.8333, 0.1625], ["Si", 0.0, 0.3333, 0.1625], ["C", 1.0, 0.5, 0.1759], ["C", 0.1667, 0.8333, 0.1759], ["C", 0.0, 0.0, 0.1759], ["C", 0.1667, 0.3333, 0.1759], ["C", 0.3333, 0.6667, 0.1759], ["C", 0.3333, 0.1667, 0.1759], ["C", 0.5, 0.5, 0.1759], ["C", 0.6667, 0.8333, 0.1759], ["C", 0.5, 1.0, 0.1759], ["C", 0.6667, 0.3333, 0.1759], ["C", 0.8333, 0.6667, 0.1759], ["C", 0.8333, 0.1667, 0.1759], ["Si", 1.0, 0.5, 0.2166], ["Si", 0.1667, 0.8333, 0.2166], ["Si", 0.0, 0.0, 0.2166], ["Si", 0.1667, 0.3333, 0.2166], ["Si", 0.3333, 0.6667, 0.2166], ["Si", 0.3333, 0.1667, 0.2166], ["Si", 0.5, 0.5, 0.2166], ["Si", 0.6667, 0.8333, 0.2166], ["Si", 0.5, 1.0, 0.2166], ["Si", 0.6667, 0.3333, 0.2166], ["Si", 0.8333, 0.6667, 0.2166], ["Si", 0.8333, 0.1667, 0.2166], ["C", 0.1667, 0.6667, 0.2302], ["C", 0.3333, 0.0, 0.2302], ["C", 0.1667, 0.1667, 0.2302], ["C", 0.3333, 0.5, 0.2302], ["C", 0.5, 0.8333, 0.2302], ["C", 0.5, 0.3333, 0.2302], ["C", 0.6667, 0.6667, 0.2302], ["C", 0.8333, 0.0, 0.2302], ["C", 0.6667, 0.1667, 0.2302], ["C", 0.8333, 0.5, 0.2302], ["C", 0.0, 0.8333, 0.2302], ["C", 0.0, 0.3333, 0.2302], ["H", 0.1667, 0.6667, 0.2532], ["H", 0.3333, 0.0, 0.2532], ["H", 0.1667, 0.1667, 0.2532], ["H", 0.3333, 0.5, 0.2532], ["H", 0.5, 0.8333, 0.2532], ["H", 0.5, 0.3333, 0.2532], ["H", 0.6667, 0.6667, 0.2532], ["H", 0.8333, 0.0, 0.2532], ["H", 0.6667, 0.1667, 0.2532], ["H", 0.8333, 0.5, 0.2532], ["H", 0.0, 0.8333, 0.2532], ["H", 0.0, 0.3333, 0.2532], ["O", 0.0233, 0.7282, 0.7692], ["N", 0.2865, 0.9294, 0.856], ["Mg", 0.1595, 0.5107, 0.9458], ["Mg", 0.2112, 0.0074, 0.8881], ["Mg", 0.11, 0.9073, 0.8322], ["Mg", 0.9767, 0.1517, 0.6475], ["Mg", 0.5477, 0.1975, 0.6614], ["N", 0.8283, 0.1722, 0.6266], ["Mg", 0.0414, 0.1415, 0.8844], ["O", 0.8958, 0.8825, 0.7312], ["Mg", 0.3602, 0.6774, 0.7092], ["Mg", 0.659, 0.5126, 0.9436], ["Mg", 0.8899, 0.8458, 0.8837], ["O", 0.2285, 0.5353, 0.7818], ["O", 0.2237, 0.5372, 0.6806], ["N", 0.3906, 0.5225, 0.7285], ["O", 0.6809, 0.6801, 0.9199], ["N", 0.6873, 0.6843, 0.679], ["O", 0.6472, 0.5833, 0.8026], ["Mg", 0.4946, 0.4222, 0.8247], ["Mg", 0.6899, 0.928, 0.8848], ["O", 0.3383, 0.1667, 0.9648], ["Mg", 0.3076, 0.4016, 0.6882], ["O", 0.5471, 0.2104, 0.7438], ["Mg", 0.1963, 0.8843, 0.7125], ["O", 0.3428, 0.0307, 0.683], ["O", 0.0371, 0.7545, 0.6863], ["Mg", 0.6812, 0.7544, 0.8248], ["Mg", 0.3934, 0.309, 0.8812], ["O", 0.3408, 0.6765, 0.9626], ["Mg", 0.816, 0.3217, 0.9472], ["O", 0.5073, 0.998, 0.9645], ["Mg", 0.6282, 0.493, 0.6504], ["Mg", 0.5205, 0.6898, 0.9408], ["O", 0.3412, 0.9938, 0.9182], ["O", 0.8465, 0.6767, 0.9634], ["O", 0.01, 0.9933, 0.9643], ["O", 0.824, 0.0043, 0.6772], ["N", 0.8633, 0.0081, 0.9101], ["O", 0.6691, 0.8453, 0.9644], ["O", 0.1301, 0.0306, 0.798], ["O", 0.5001, 0.008, 0.6279], ["N", 0.3804, 0.3423, 0.7866], ["N", 0.4523, 0.0141, 0.7963], ["Mg", 0.0457, 0.4557, 0.8803], ["Mg", 0.9644, 0.0409, 0.8167], ["N", 0.1268, 0.2136, 0.6837], ["Mg", 0.8323, 0.8451, 0.9419], ["La", 0.2346, 0.1262, 0.648], ["O", 0.8517, 0.3907, 0.8665], ["O", 0.4916, 0.5076, 0.9635], ["La", 0.2076, 0.3244, 0.7543], ["Mg", 0.4733, 0.9894, 0.8894], ["Mg", 0.1755, 0.4948, 0.64], ["Mg", 0.8234, 0.8404, 0.6482], ["Mg", 0.0028, 0.1555, 0.9433], ["O", 0.9869, 0.4604, 0.7432], ["Mg", 0.8195, 0.3412, 0.6416], ["Mg", 0.3298, 0.3215, 0.942], ["O", 0.2241, 0.0465, 0.7403], ["Mg", 0.9899, 0.6861, 0.6453], ["O", 0.823, 0.6725, 0.6255], ["Mg", 0.6101, 0.5729, 0.885], ["Mg", 0.1283, 0.7317, 0.8774], ["Mg", 0.6641, 0.3098, 0.8871], ["Mg", 0.5163, 0.6843, 0.6477], ["N", 0.836, 0.1329, 0.8079], ["Mg", 0.4689, 0.9693, 0.753], ["Mg", 0.0104, 0.6787, 0.9394], ["Mg", 0.4683, 0.1149, 0.8361], ["Mg", 0.3306, 0.1188, 0.7811], ["O", 0.9918, 0.5061, 0.9644], ["O", 0.9449, 0.6929, 0.8374], ["La", 0.3069, 0.8121, 0.6573], ["N", 0.0057, 0.5184, 0.629], ["O", 0.4903, 0.8153, 0.9046], ["Mg", 0.5923, 0.4078, 0.7713], ["Mg", 0.3327, 0.8179, 0.8245], ["N", 0.006, 0.9993, 0.6276], ["La", 0.9773, 0.3476, 0.6999], ["O", 0.5549, 0.3933, 0.9087], ["O", 0.6159, 0.8977, 0.7455], ["O", 0.1039, 0.5922, 0.912], ["N", 0.4831, 0.3434, 0.6857], ["N", 0.5616, 0.3216, 0.8505], ["Mg", 0.0452, 0.9181, 0.7626], ["Mg", 0.1818, 0.0066, 0.9419], ["Mg", 0.435, 0.6908, 0.8653], ["O", 0.1636, 0.8499, 0.6244], ["Mg", 0.975, 0.0574, 0.7073], ["Mg", 0.8322, 0.2092, 0.8493], ["N", 0.2202, 0.1847, 0.9071], ["Mg", 0.789, 0.4701, 0.8354], ["N", 0.3455, 0.6747, 0.6254], ["N", 0.8453, 0.1717, 0.9634], ["N", 0.6606, 0.3458, 0.963], ["O", 0.6686, 0.8441, 0.6247], ["O", 0.4156, 0.4899, 0.8603], ["O", 0.7865, 0.4436, 0.7899], ["Mg", 0.6153, 0.9808, 0.8164], ["La", 0.4946, 0.6617, 0.773], ["Mg", 0.8664, 0.6887, 0.7991], ["O", 0.7179, 0.529, 0.7331], ["O", 0.5065, 0.822, 0.6798], ["O", 0.9357, 0.1619, 0.7409], ["Mg", 0.8557, 0.718, 0.7052], ["N", 0.6371, 0.3336, 0.6274], ["O", 0.4935, 0.5125, 0.6252], ["La", 0.2156, 0.443, 0.8274], ["O", 0.1706, 0.8318, 0.9639], ["Mg", 0.1547, 0.6443, 0.76], ["O", 0.628, 0.045, 0.8578], ["Mg", 0.3794, 0.1744, 0.7141], ["Mg", 0.6743, 0.0076, 0.6495], ["Mg", 0.8794, 0.5496, 0.7539], ["Mg", 0.6756, 0.8571, 0.7022], ["Mg", 0.3442, 0.8448, 0.9426], ["O", 0.8348, 0.861, 0.7936], ["Mg", 0.6897, 0.0234, 0.9402], ["O", 0.2974, 0.7929, 0.733], ["N", 0.7517, 0.2753, 0.6834], ["Mg", 0.6584, 0.3434, 0.7107], ["O", 0.0367, 0.8204, 0.9059], ["O", 0.6499, 0.1617, 0.9142], ["Mg", 0.5049, 0.1657, 0.9422], ["N", 0.1716, 0.3425, 0.9605], ["O", 0.2107, 0.6173, 0.8551], ["Mg", 0.8125, 0.9634, 0.7599], ["La", 0.7908, 0.2388, 0.7703], ["O", 0.0206, 0.9961, 0.8552], ["O", 0.0424, 0.2929, 0.8606], ["N", 0.4868, 0.7532, 0.8206], ["O", 0.6937, 0.7624, 0.8653], ["Mg", 0.5662, 0.5336, 0.7089], ["O", 0.1649, 0.3196, 0.6244]]}, "structure_after_r2scan": {"lattice_angstrom": [[9.228, 5.328, 0.0], [-9.228, 5.328, 0.0], [0.0, 0.0, 46.5]], "sites_fractional": [["Si", 0.9996, 0.5024, 0.5918], ["Si", 0.1622, 0.8313, 0.5889], ["Si", 0.9943, 0.9909, 0.5909], ["Si", 0.1651, 0.3295, 0.589], ["Si", 0.3344, 0.6671, 0.5898], ["Si", 0.3349, 0.1685, 0.5798], ["Si", 0.4946, 0.5018, 0.5898], ["Si", 0.6663, 0.8358, 0.5893], ["Si", 0.5037, 0.0025, 0.5918], ["Si", 0.6596, 0.3304, 0.5914], ["Si", 0.8271, 0.6624, 0.5894], ["Si", 0.8341, 0.1675, 0.5912], ["C", 0.1664, 0.6678, 0.5761], ["C", 0.3342, 0.9993, 0.5768], ["C", 0.1633, 0.1615, 0.5759], ["C", 0.3297, 0.4974, 0.5754], ["C", 0.5003, 0.8364, 0.5763], ["C", 0.4992, 0.3373, 0.5752], ["C", 0.6632, 0.6666, 0.5761], ["C", 0.8337, 0.0, 0.5761], ["C", 0.665, 0.1666, 0.5767], ["C", 0.8296, 0.4972, 0.5768], ["C", 0.9957, 0.8285, 0.5756], ["C", 0.0006, 0.3345, 0.5765], ["Si", 0.1656, 0.6658, 0.5357], ["Si", 0.3341, 0.9989, 0.5345], ["Si", 0.165, 0.1657, 0.5343], ["Si", 0.3324, 0.5, 0.5353], ["Si", 0.5008, 0.8347, 0.5357], ["Si", 0.501, 0.3352, 0.5343], ["Si", 0.666, 0.667, 0.5355], ["Si", 0.8331, 0.9996, 0.5358], ["Si", 0.667, 0.1663, 0.5362], ["Si", 0.8332, 0.499, 0.5361], ["Si", 0.9981, 0.8314, 0.5353], ["Si", 1.0, 0.3344, 0.536], ["C", 0.1667, 0.5, 0.5218], ["C", 0.3333, 0.8333, 0.5218], ["C", 0.1667, 1.0, 0.5218], ["C", 0.3333, 0.3333, 0.5218], ["C", 0.5, 0.6667, 0.5218], ["C", 0.5, 0.1667, 0.5218], ["C", 0.6667, 0.5, 0.5218], ["C", 0.8333, 0.8333, 0.5218], ["C", 0.6667, 1.0, 0.5218], ["C", 0.8333, 0.3333, 0.5218], ["C", 0.0, 0.6667, 0.5218], ["C", 0.0, 0.1667, 0.5218], ["Si", 0.1667, 0.5, 0.481], ["Si", 0.3333, 0.8333, 0.481], ["Si", 0.1667, 1.0, 0.481], ["Si", 0.3333, 0.3333, 0.481], ["Si", 0.5, 0.6667, 0.481], ["Si", 0.5, 0.1667, 0.481], ["Si", 0.6667, 0.5, 0.481], ["Si", 0.8333, 0.8333, 0.481], ["Si", 0.6667, 1.0, 0.481], ["Si", 0.8333, 0.3333, 0.481], ["Si", 0.0, 0.6667, 0.481], ["Si", 0.0, 0.1667, 0.481], ["C", 0.1667, 0.6667, 0.4675], ["C", 0.3333, 0.0, 0.4675], ["C", 0.1667, 0.1667, 0.4675], ["C", 0.3333, 0.5, 0.4675], ["C", 0.5, 0.8333, 0.4675], ["C", 0.5, 0.3333, 0.4675], ["C", 0.6667, 0.6667, 0.4675], ["C", 0.8333, 0.0, 0.4675], ["C", 0.6667, 0.1667, 0.4675], ["C", 0.8333, 0.5, 0.4675], ["C", 0.0, 0.8333, 0.4675], ["C", 0.0, 0.3333, 0.4675], ["Si", 0.1667, 0.6667, 0.4269], ["Si", 0.3333, 0.0, 0.4269], ["Si", 0.1667, 0.1667, 0.4269], ["Si", 0.3333, 0.5, 0.4269], ["Si", 0.5, 0.8333, 0.4269], ["Si", 0.5, 0.3333, 0.4269], ["Si", 0.6667, 0.6667, 0.4269], ["Si", 0.8333, 0.0, 0.4269], ["Si", 0.6667, 0.1667, 0.4269], ["Si", 0.8333, 0.5, 0.4269], ["Si", 0.0, 0.8333, 0.4269], ["Si", 0.0, 0.3333, 0.4269], ["C", 1.0, 0.5, 0.4135], ["C", 0.1667, 0.8333, 0.4135], ["C", 0.0, 0.0, 0.4135], ["C", 0.1667, 0.3333, 0.4135], ["C", 0.3333, 0.6667, 0.4135], ["C", 0.3333, 0.1667, 0.4135], ["C", 0.5, 0.5, 0.4135], ["C", 0.6667, 0.8333, 0.4135], ["C", 0.5, 1.0, 0.4135], ["C", 0.6667, 0.3333, 0.4135], ["C", 0.8333, 0.6667, 0.4135], ["C", 0.8333, 0.1667, 0.4135], ["Si", 1.0, 0.5, 0.3727], ["Si", 0.1667, 0.8333, 0.3727], ["Si", 0.0, 0.0, 0.3727], ["Si", 0.1667, 0.3333, 0.3727], ["Si", 0.3333, 0.6667, 0.3727], ["Si", 0.3333, 0.1667, 0.3727], ["Si", 0.5, 0.5, 0.3727], ["Si", 0.6667, 0.8333, 0.3727], ["Si", 0.5, 1.0, 0.3727], ["Si", 0.6667, 0.3333, 0.3727], ["Si", 0.8333, 0.6667, 0.3727], ["Si", 0.8333, 0.1667, 0.3727], ["C", 0.1667, 0.6667, 0.3592], ["C", 0.3333, 0.0, 0.3592], ["C", 0.1667, 0.1667, 0.3592], ["C", 0.3333, 0.5, 0.3592], ["C", 0.5, 0.8333, 0.3592], ["C", 0.5, 0.3333, 0.3592], ["C", 0.6667, 0.6667, 0.3592], ["C", 0.8333, 0.0, 0.3592], ["C", 0.6667, 0.1667, 0.3592], ["C", 0.8333, 0.5, 0.3592], ["C", 0.0, 0.8333, 0.3592], ["C", 0.0, 0.3333, 0.3592], ["H", 0.1667, 0.6667, 0.3362], ["H", 0.3333, 0.0, 0.3362], ["H", 0.1667, 0.1667, 0.3362], ["H", 0.3333, 0.5, 0.3362], ["H", 0.5, 0.8333, 0.3362], ["H", 0.5, 0.3333, 0.3362], ["H", 0.6667, 0.6667, 0.3362], ["H", 0.8333, 0.0, 0.3362], ["H", 0.6667, 0.1667, 0.3362], ["H", 0.8333, 0.5, 0.3362], ["H", 0.0, 0.8333, 0.3362], ["H", 0.0, 0.3333, 0.3362], ["Si", 0.9993, 0.5003, 0.0018], ["Si", 0.1675, 0.8323, 0.001], ["Si", 0.0024, 0.9984, 0.0003], ["Si", 0.166, 0.3329, 0.9971], ["Si", 0.3364, 0.6668, 0.0002], ["Si", 0.3346, 0.1647, 1.0], ["Si", 0.4967, 0.4986, 0.9992], ["Si", 0.6692, 0.8358, 0.9999], ["Si", 0.5054, 0.0026, 0.0007], ["Si", 0.6669, 0.3356, 0.9992], ["Si", 0.8356, 0.6659, 0.0001], ["Si", 0.8363, 0.1682, 0.9992], ["C", 0.1695, 0.667, 0.0135], ["C", 0.3353, 0.9992, 0.0134], ["C", 0.1681, 0.1668, 0.0126], ["C", 0.3328, 0.4997, 0.0128], ["C", 0.5019, 0.8336, 0.0133], ["C", 0.4985, 0.3336, 0.0131], ["C", 0.6667, 0.6661, 0.0123], ["C", 0.8358, 0.9995, 0.0133], ["C", 0.6686, 0.1685, 0.0137], ["C", 0.8337, 0.501, 0.0142], ["C", 0.0013, 0.8322, 0.0137], ["C", 0.0025, 0.3348, 0.0136], ["Si", 0.1673, 0.6664, 0.0544], ["Si", 0.3338, 0.0002, 0.0542], ["Si", 0.1669, 0.1672, 0.0536], ["Si", 0.3327, 0.4994, 0.0537], ["Si", 0.5004, 0.8333, 0.0542], ["Si", 0.4995, 0.3334, 0.0538], ["Si", 0.6665, 0.6663, 0.0537], ["Si", 0.8337, 0.9999, 0.0539], ["Si", 0.6671, 0.1673, 0.0539], ["Si", 0.8329, 0.4998, 0.0543], ["Si", 0.0, 0.833, 0.0543], ["Si", 0.0006, 0.3333, 0.0539], ["C", 0.1667, 0.5, 0.0676], ["C", 0.3333, 0.8333, 0.0676], ["C", 0.1667, 1.0, 0.0676], ["C", 0.3333, 0.3333, 0.0676], ["C", 0.5, 0.6667, 0.0676], ["C", 0.5, 0.1667, 0.0676], ["C", 0.6667, 0.5, 0.0676], ["C", 0.8333, 0.8333, 0.0676], ["C", 0.6667, 1.0, 0.0676], ["C", 0.8333, 0.3333, 0.0676], ["C", 0.0, 0.6667, 0.0676], ["C", 0.0, 0.1667, 0.0676], ["Si", 0.1667, 0.5, 0.1083], ["Si", 0.3333, 0.8333, 0.1083], ["Si", 0.1667, 1.0, 0.1083], ["Si", 0.3333, 0.3333, 0.1083], ["Si", 0.5, 0.6667, 0.1083], ["Si", 0.5, 0.1667, 0.1083], ["Si", 0.6667, 0.5, 0.1083], ["Si", 0.8333, 0.8333, 0.1083], ["Si", 0.6667, 1.0, 0.1083], ["Si", 0.8333, 0.3333, 0.1083], ["Si", 0.0, 0.6667, 0.1083], ["Si", 0.0, 0.1667, 0.1083], ["C", 0.1667, 0.6667, 0.1219], ["C", 0.3333, 0.0, 0.1219], ["C", 0.1667, 0.1667, 0.1219], ["C", 0.3333, 0.5, 0.1219], ["C", 0.5, 0.8333, 0.1219], ["C", 0.5, 0.3333, 0.1219], ["C", 0.6667, 0.6667, 0.1219], ["C", 0.8333, 0.0, 0.1219], ["C", 0.6667, 0.1667, 0.1219], ["C", 0.8333, 0.5, 0.1219], ["C", 0.0, 0.8333, 0.1219], ["C", 0.0, 0.3333, 0.1219], ["Si", 0.1667, 0.6667, 0.1625], ["Si", 0.3333, 0.0, 0.1625], ["Si", 0.1667, 0.1667, 0.1625], ["Si", 0.3333, 0.5, 0.1625], ["Si", 0.5, 0.8333, 0.1625], ["Si", 0.5, 0.3333, 0.1625], ["Si", 0.6667, 0.6667, 0.1625], ["Si", 0.8333, 0.0, 0.1625], ["Si", 0.6667, 0.1667, 0.1625], ["Si", 0.8333, 0.5, 0.1625], ["Si", 0.0, 0.8333, 0.1625], ["Si", 0.0, 0.3333, 0.1625], ["C", 1.0, 0.5, 0.1759], ["C", 0.1667, 0.8333, 0.1759], ["C", 0.0, 0.0, 0.1759], ["C", 0.1667, 0.3333, 0.1759], ["C", 0.3333, 0.6667, 0.1759], ["C", 0.3333, 0.1667, 0.1759], ["C", 0.5, 0.5, 0.1759], ["C", 0.6667, 0.8333, 0.1759], ["C", 0.5, 1.0, 0.1759], ["C", 0.6667, 0.3333, 0.1759], ["C", 0.8333, 0.6667, 0.1759], ["C", 0.8333, 0.1667, 0.1759], ["Si", 1.0, 0.5, 0.2166], ["Si", 0.1667, 0.8333, 0.2166], ["Si", 0.0, 0.0, 0.2166], ["Si", 0.1667, 0.3333, 0.2166], ["Si", 0.3333, 0.6667, 0.2166], ["Si", 0.3333, 0.1667, 0.2166], ["Si", 0.5, 0.5, 0.2166], ["Si", 0.6667, 0.8333, 0.2166], ["Si", 0.5, 1.0, 0.2166], ["Si", 0.6667, 0.3333, 0.2166], ["Si", 0.8333, 0.6667, 0.2166], ["Si", 0.8333, 0.1667, 0.2166], ["C", 0.1667, 0.6667, 0.2302], ["C", 0.3333, 0.0, 0.2302], ["C", 0.1667, 0.1667, 0.2302], ["C", 0.3333, 0.5, 0.2302], ["C", 0.5, 0.8333, 0.2302], ["C", 0.5, 0.3333, 0.2302], ["C", 0.6667, 0.6667, 0.2302], ["C", 0.8333, 0.0, 0.2302], ["C", 0.6667, 0.1667, 0.2302], ["C", 0.8333, 0.5, 0.2302], ["C", 0.0, 0.8333, 0.2302], ["C", 0.0, 0.3333, 0.2302], ["H", 0.1667, 0.6667, 0.2532], ["H", 0.3333, 0.0, 0.2532], ["H", 0.1667, 0.1667, 0.2532], ["H", 0.3333, 0.5, 0.2532], ["H", 0.5, 0.8333, 0.2532], ["H", 0.5, 0.3333, 0.2532], ["H", 0.6667, 0.6667, 0.2532], ["H", 0.8333, 0.0, 0.2532], ["H", 0.6667, 0.1667, 0.2532], ["H", 0.8333, 0.5, 0.2532], ["H", 0.0, 0.8333, 0.2532], ["H", 0.0, 0.3333, 0.2532], ["O", 0.0024, 0.6854, 0.7672], ["N", 0.2712, 0.8968, 0.8545], ["Mg", 0.1602, 0.5046, 0.9464], ["Mg", 0.1823, 0.9744, 0.8851], ["Mg", 0.0728, 0.8425, 0.8334], ["Mg", 0.981, 0.14, 0.6466], ["Mg", 0.5416, 0.1807, 0.6594], ["N", 0.8337, 0.1682, 0.6273], ["Mg", 0.0351, 0.1229, 0.8847], ["O", 0.8875, 0.8525, 0.731], ["Mg", 0.3488, 0.6484, 0.7084], ["Mg", 0.6579, 0.506, 0.9436], ["Mg", 0.8697, 0.823, 0.8858], ["O", 0.222, 0.5218, 0.7831], ["O", 0.209, 0.5038, 0.6811], ["N", 0.3858, 0.4991, 0.7288], ["O", 0.6799, 0.6698, 0.9189], ["N", 0.6827, 0.6695, 0.6787], ["O", 0.6151, 0.5423, 0.7983], ["Mg", 0.4755, 0.3826, 0.8232], ["Mg", 0.6782, 0.9096, 0.8846], ["O", 0.3363, 0.1545, 0.9639], ["Mg", 0.3018, 0.3768, 0.6873], ["O", 0.5319, 0.1857, 0.7424], ["Mg", 0.1891, 0.8591, 0.7118], ["O", 0.3327, 0.0094, 0.6829], ["O", 0.0297, 0.7347, 0.6859], ["Mg", 0.6749, 0.7119, 0.825], ["Mg", 0.3911, 0.2829, 0.8806], ["O", 0.3398, 0.6709, 0.9633], ["Mg", 0.8315, 0.3334, 0.9495], ["O", 0.5059, 0.9986, 0.9648], ["Mg", 0.6265, 0.4838, 0.6495], ["Mg", 0.5193, 0.6825, 0.9401], ["O", 0.3033, 0.9255, 0.9139], ["O", 0.8417, 0.6696, 0.9643], ["O", 0.0069, 0.9895, 0.9645], ["O", 0.8228, 0.9937, 0.6779], ["N", 0.8524, 0.9995, 0.9102], ["O", 0.6677, 0.8392, 0.9639], ["O", 0.1055, 0.968, 0.799], ["O", 0.4979, 0.002, 0.6283], ["N", 0.3464, 0.292, 0.7879], ["N", 0.4456, 0.9845, 0.7954], ["Mg", 0.0341, 0.4489, 0.8783], ["Mg", 0.9523, 0.0003, 0.8164], ["N", 0.1308, 0.1804, 0.6837], ["Mg", 0.8358, 0.8357, 0.9418], ["La", 0.2332, 0.1088, 0.6462], ["O", 0.8392, 0.3672, 0.864], ["O", 0.489, 0.4997, 0.963], ["La", 0.1944, 0.3105, 0.7546], ["Mg", 0.4706, 0.9759, 0.8888], ["Mg", 0.1706, 0.4821, 0.6398], ["Mg", 0.8196, 0.8286, 0.6478], ["Mg", 0.9951, 0.1472, 0.9438], ["O", 0.9822, 0.422, 0.7431], ["Mg", 0.8178, 0.3346, 0.6415], ["Mg", 0.3225, 0.3069, 0.9414], ["O", 0.2142, 0.0107, 0.7405], ["Mg", 0.9878, 0.6786, 0.6443], ["O", 0.8203, 0.6644, 0.6252], ["Mg", 0.6042, 0.553, 0.8849], ["Mg", 0.2112, 0.7398, 0.8872], ["Mg", 0.6568, 0.2876, 0.8855], ["Mg", 0.5143, 0.6738, 0.6472], ["N", 0.8333, 0.1064, 0.8076], ["Mg", 0.4549, 0.9486, 0.7513], ["Mg", 0.0074, 0.6743, 0.9411], ["Mg", 0.4502, 0.0799, 0.8346], ["Mg", 0.3036, 0.0766, 0.782], ["O", 0.9992, 0.5093, 0.9659], ["O", 0.8791, 0.6529, 0.8339], ["La", 0.3025, 0.797, 0.6572], ["N", 0.0045, 0.5116, 0.6289], ["O", 0.4726, 0.7867, 0.9023], ["Mg", 0.5648, 0.3663, 0.769], ["Mg", 0.3246, 0.7877, 0.8236], ["N", 0.0045, 0.9869, 0.6274], ["La", 0.9606, 0.3048, 0.699], ["O", 0.5559, 0.3775, 0.9083], ["O", 0.6144, 0.8895, 0.7457], ["O", 0.0914, 0.5717, 0.913], ["N", 0.4773, 0.3242, 0.685], ["N", 0.5437, 0.2843, 0.8495], ["Mg", 0.0343, 0.879, 0.7615], ["Mg", 0.1703, 0.99, 0.9402], ["Mg", 0.4408, 0.669, 0.8635], ["O", 0.1643, 0.8438, 0.6243], ["Mg", 0.9747, 0.0271, 0.7071], ["Mg", 0.8281, 0.1871, 0.8485], ["N", 0.2195, 0.1608, 0.9065], ["Mg", 0.7639, 0.4342, 0.8328], ["N", 0.3422, 0.664, 0.6256], ["N", 0.8422, 0.1697, 0.9634], ["N", 0.6656, 0.3439, 0.9631], ["O", 0.6668, 0.8385, 0.6251], ["O", 0.4146, 0.4643, 0.8598], ["O", 0.7625, 0.4042, 0.7878], ["Mg", 0.6102, 0.9515, 0.8164], ["La", 0.4898, 0.6532, 0.7726], ["Mg", 0.8332, 0.646, 0.7935], ["O", 0.712, 0.5027, 0.7311], ["O", 0.4958, 0.7973, 0.6809], ["O", 0.9339, 0.1316, 0.7405], ["Mg", 0.847, 0.6904, 0.7049], ["N", 0.6359, 0.3257, 0.6272], ["O", 0.492, 0.504, 0.6248], ["La", 0.2107, 0.4188, 0.8279], ["O", 0.1685, 0.8281, 0.9652], ["Mg", 0.1425, 0.6158, 0.7587], ["O", 0.6216, 0.0224, 0.8571], ["Mg", 0.3603, 0.1514, 0.713], ["Mg", 0.6775, 0.0052, 0.6497], ["Mg", 0.8647, 0.5036, 0.7519], ["Mg", 0.67, 0.8398, 0.7015], ["Mg", 0.3417, 0.8402, 0.9463], ["O", 0.8097, 0.8252, 0.7923], ["Mg", 0.6903, 0.0207, 0.9399], ["O", 0.2876, 0.7646, 0.7325], ["N", 0.741, 0.2476, 0.6828], ["Mg", 0.6428, 0.3155, 0.7092], ["O", 0.0114, 0.8165, 0.9121], ["O", 0.6226, 0.1339, 0.9128], ["Mg", 0.5119, 0.169, 0.9431], ["N", 0.1682, 0.3331, 0.9602], ["O", 0.2168, 0.5977, 0.8568], ["Mg", 0.8083, 0.9369, 0.759], ["La", 0.7729, 0.198, 0.7693], ["O", 0.0114, 0.9633, 0.8568], ["O", 0.036, 0.2769, 0.8616], ["N", 0.4833, 0.7279, 0.8203], ["O", 0.6776, 0.7427, 0.8653], ["Mg", 0.561, 0.5145, 0.7079], ["O", 0.1652, 0.31, 0.6245]]}, "definitions": "The barrier for holes is the channel's valence edge less the insulator's, and that for electrons is the insulator's conduction edge less the channel's. By our own rule, the glass's valence edge passes over one filled level for every 20 anions, which in oxides usually puts it 0.2 to 0.7 eV under the highest, and with nitrogen can put it further. Its conduction edge passes over up to as many empty levels that are spread over fewer than ten atoms.", "run_times": ["r²SCAN and HSE06 on the channel's crystal (8 atoms): 8 s on 16 vCPUs (Intel Xeon).", "melt, quench and vibrations of the glass with PET-MAD, 6 runs (132 atoms): 1,288 to 1,425 s each on 4 vCPUs (Intel Xeon).", "r²SCAN relaxation of the glass in the DFT code, 6 runs (132 atoms): 103 to 543 s each on 16 vCPUs (AMD EPYC).", "levels of the glass in the DFT code, once with HSE06 and twice with dielectric-dependent PBE0, 6 runs (132 atoms): 415 to 891 s each on 16 vCPUs (AMD EPYC, Intel Xeon).", "melt and quench of the insulator on the channel with PET-MAD, 10 runs (303 atoms): 1,131 to 2,499 s each on 16 vCPUs (AMD EPYC).", "r²SCAN relaxation of the stack in the DFT code, 10 runs (399 atoms): 291 to 1,221 s each on 16 vCPUs (Intel Xeon)."]}